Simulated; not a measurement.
{"formula": "Ni(NO3)2·6H2O", "space_group": "P-1", "property": "altermagnetism and spin splitting", "method": {"name": "r²SCAN+U+rVV10 (U = 2.4 eV on Ni)", "program": "dft", "known_error": "Its classing of a given order agreed with a second analysis for all 137 antiferromagnets in our tests, so it is as sure as the calculated order and structure."}, "notes": ["These values belong to the calculated collinear order, which may well not be the real one, and another order would have others.", "In the calculated order, spins are opposed in all of the Ni–Ni pairs at 4.96 Å and in none at 5.65 Å. The real crystal's pattern can be another.", "The remaining notes are on the crystal's structure and ground state.", "In our tests on oxides of divalent Mn or Ni, the gap in r²SCAN with a U was mostly too narrow, by up to 1.8 eV.", "r²SCAN+U+rVV10 can choose the wrong magnetic order, or give one to a crystal that really has none."], "caution": "The crystal's structure or ground state is in some doubt; see the notes after the results.", "values": {"is_altermagnet": false, "largest_spin_moment_within_a_sphere_μB": 1.73}, "structure": {"cell": {"a": 5.652, "b": 7.597, "c": 11.163, "alpha": 107.13, "beta": 97.64, "gamma": 100.55}, "sites": [["N", "2i", 0.0637, 0.2617, 0.3882], ["N", "2i", 0.2861, 0.0543, 0.1277], ["H", "2i", 0.0858, 0.7191, 0.3957], ["H", "2i", 0.1041, 0.8773, 0.3327], ["H", "2i", 0.1125, 0.1518, 0.887], ["H", "2i", 0.1876, 0.5995, 0.1921], ["H", "2i", 0.2433, 0.4007, 0.1328], ["H", "2i", 0.2731, 0.566, 0.9857], ["H", "2i", 0.2987, 0.6009, 0.6342], ["H", "2i", 0.3405, 0.691, 0.8997], ["H", "2i", 0.3247, 0.013, 0.6211], ["H", "2i", 0.3585, 0.0825, 0.8707], ["H", "2i", 0.3602, 0.1523, 0.5445], ["H", "2i", 0.5537, 0.5472, 0.6377], ["Ni", "2i", 0.3379, 0.3546, 0.7667], ["O", "2i", 0.036, 0.743, 0.3164], ["O", "2i", 0.1501, 0.7782, 0.5891], ["O", "2i", 0.1332, 0.4129, 0.3685], ["O", "2i", 0.1453, 0.1611, 0.1223], ["O", "2i", 0.2044, 0.888, 0.1234], ["O", "2i", 0.2014, 0.1496, 0.3868], ["O", "2i", 0.2477, 0.5675, 0.8975], ["O", "2i", 0.2842, 0.192, 0.8797], ["O", "2i", 0.2982, 0.5364, 0.1441], ["O", "2i", 0.3809, 0.5003, 0.6395], ["O", "2i", 0.4194, 0.1376, 0.6263], ["O", "2i", 0.485, 0.8881, 0.8616]], "relaxed_in": "r²SCAN+U+rVV10 (U = 2.4 eV on Ni)", "starting_structure": "a measured one from the Crystallography Open Database"}, "ground_state": {"method": "r²SCAN+U+rVV10", "program": "dft", "energy_above_hull_meV_per_atom": 0, "magnetic_order": "antiferromagnetic", "kind_of_order_is_decided_in_this_method": false}, "notes_on_the_results": {"notes": ["It isn't an altermagnet, since an inversion takes one spin's atoms to the other's, which makes the two spins' bands the same at every k-point. None of the orders that were searched is one.", "The remaining notes are on the crystal's structure and ground state.", "Its volume ends 8% smaller than in the measured structure from which it began. The calculation leaves out thermal and zero-point expansion.", "The magnetic order is undecided, since the lowest states are too close to rank with confidence."]}}